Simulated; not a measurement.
{"formula": "HfTiIn2", "space_group": "P4/mmm", "property": "magnetic moments under pressure", "method": {"name": "r²SCAN, from cells of slightly less and more volume with the shape and atoms relaxed, at 0 K", "program": "dft", "known_error": "In our tests of r²SCAN on three strongly magnetic metals, the net moment's fall with pressure was within 12% of the measured one in two of them, but three times too small in YFe₂, and in 29 crystals whose d ln m/d ln V was 1 or more, another meta-GGA found no magnetic order in half, and typically differed by a factor of two in the rest."}, "notes": ["The values leave out spin–orbit coupling."], "caution": "The crystal's structure or ground state is in some doubt; see the notes after the results.", "values": {"log_moment_slope_with_log_volume": 2.65, "hydrostatic_bulk_modulus_GPa": 101}, "structure": {"cell": {"a": 4.306, "c": 4.377}, "sites": [["Hf", "1a", 0, 0, 0], ["Ti", "1c", 0.5, 0.5, 0], ["In", "2e", 0, 0.5, 0.5]], "relaxed_in": "r²SCAN", "starting_structure": "a calculated one from the Alexandria database"}, "ground_state": {"method": "r²SCAN", "program": "dft", "energy_above_hull_meV_per_atom": 0, "magnetic_order": "antiferromagnetic"}, "notes_on_the_results": {"notes": ["With 2% less and more volume (steps of 0.02 in ln V), and the shape and atoms relaxed, in the same magnetic order, the pressure changes by +2.10 and −1.93 GPa, which is a bulk modulus of 101 GPa. Each 1% of volume changes a by 0.34% and c by 0.32%.", "The integral of the spin density's size, which is 0.31 μB per atom, changes by −5.37% when squeezed and by +5.24% when stretched, so d ln m/d ln V is 2.65.", "The remaining notes are on the crystal's structure and ground state.", "Only some starts reach its moments, and DFT often gives such a metal moments that the real one lacks, so this one's may not be real.", "In its magnetic order, a distortion strains the crystal by up to 0.2%, which is averaged out in the structure that is given."]}, "run_times": {"this_property": ["r²SCAN relaxation in a fixed cell, 6 runs (8 atoms, 512 k-points, spin-polarised, 1 step): 17 to 24 s each on 16 vCPUs, summing to 2.0 min."]}}